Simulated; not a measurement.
{"molecule": "SnH(NH2)2", "what": "The cross section and rate for the ionisation of diamidohydridotin by electrons, with its polarisability, in the gas", "formula": "H5N2Sn", "ligands": {"NH2": "amido"}, "about": "Each species is calculated as one molecule in vacuum, in its lowest form found. Molecules are chosen to fill series, and some have never been made.", "series": ["The ions of MH(NH2)2, in the gas", "The ions of Sn(NH2)2X, in the gas", "The ions of SnHX2, in the gas", "The ions of SnHₙ(NH2)2, in the gas", "The ions of SnH₃₋ₙ(NH2)ₙ, in the gas", "The ions of SnH(NH2)ₙ, in the gas"], "method": {"structure": "The lowest form found of the neutral, a doublet, from starts that the learned potential OrbMol-v2 proposed. It was relaxed in ωB97X-D3(BJ), in PySCF.", "cross_section": "The binary-encounter-Bethe (BEB) model of Kim and Rudd (Phys. Rev. A 50, 3954), a formula with no fitted constant, on the binding and kinetic energies of Hartree–Fock orbitals from PySCF 2.15.1. Those are in def2-TZVP. The level with the largest share (95%) of the orbital that ωB97X-D3(BJ)'s ion lacks is moved to ωB97M-V's vertical ionisation energy, as is any that lies above that, and the others keep Hartree–Fock's energies, which are often too deep. The rates depend strongly on those levels, so they're rougher than the peak. It's the total over all the ions that a collision gives, but leaves out excitation followed by autoionisation. Orbitals of like energies are listed together. Atoms beyond Ne have that basis uncontracted, and SBKJC core potentials, after Huo and Kim (Chem. Phys. Lett. 319, 576). Ionisation from those cores is left out.", "on_G₀W₀'s_levels": "The same sum, on ωB97X-D3(BJ)'s orbitals in that basis, with their binding energies from PySCF's G₀W₀ (density-fitted, by analytic continuation), and with no level moved. Each estimates a band of the photoelectron spectrum, without spin–orbit coupling, though beyond about 20 eV a real band often breaks up into satellites. Levels that DFT puts deeper than 40 eV only keep DFT's energies, and are marked so. A level's make-up is Löwdin's, in the free atoms' orbitals. Each spin has levels of its own, which only roughly stand for the ion's multiplets.", "dipole_and_polarisability": "ωB97M-V without its VV10 term, in PySCF, with all electrons in x2c-TZVPPall and diffuse functions. The polarisability is the electronic part alone, from the dipole in small static fields."}, "checks_against_measurements": ["On 13 measured peak cross sections of main-group molecules (etchants, CO2 and halides of Si, Ga, Ge and Sn), BEB on Hartree–Fock's levels is off by a mean of 1.54 Å² (20.6%), and it misses the limits that were set beforehand (20% in values, 50% in their differences, and 85% of those with the right sign). Its mean signed error is -9.8%, and its largest is 3.71 Å². Its differences between related molecules are 38% off, and 10 of the 11 that are clearly not zero have the right sign. On those 13, BEB on G₀W₀'s levels is off by 22.7%, and misses the limits too. On 7 more (alcohols, oxides of nitrogen and C2H2), which are too few to judge, the two are off by 12.5% and 20.6%, or 16.1% and 19.5% with a rough value for SiMe4.", "The rates, and the cross sections away from the peak, aren't checked.", "On 240 measured photoelectron bands up to 20 eV, of 50 small closed-shell molecules with no metal (matched in order), G₀W₀ is off by a mean of 0.24 eV (1.6%) and at most 1.0 eV, which passes the limit of 3% that was set beforehand. On 58 measured first bands of closed shells, many with heavy atoms, G₀W₀ is off by a mean of 0.15 eV (1.3%) and at most 0.5 eV, which passes the limit of 3% that was set beforehand. Radicals' aren't checked.", "On 16 measured polarisabilities (of hydrides, halides, three metallocenes and OsO4), ωB97M-V is off by a mean of 0.31 Å³ (3.6%), which passes the limit of 6% that was set beforehand, as do its trends. It had no case like this one, so this counts as unchecked."], "vertical_ionisation_energy_eV": {"ωB97M-V": 7.56, "PBE0-D3(BJ)": 7.48, "r²SCAN-D4": 7.43, "B2GP-PLYP-D3(BJ)": 7.43, "CCSD(T)": 7.41}, "Hartree–Fock_orbitals_[binding_eV,kinetic_eV,electrons]": [[8.3, 21.8, 1, "moved to the ionisation energy"], [10.1, 37.1, 1], [10.8, 31.6, 1], [11.2, 40.4, 1], [12.1, 31.4, 1], [12.2, 23.4, 1], [13.1, 25.1, 1], [13.5, 38.0, 1], [13.8, 38.1, 1], [17.0, 33.7, 3], [17.2, 24.6, 1], [17.3, 34.2, 1], [17.9, 19.7, 1], [29.8, 48.4, 3], [30.4, 47.7, 1], [422.6, 602.0, 4]], "BEB_cross_section_Å²": {"8 eV": 0.0699, "10 eV": 0.401, "12 eV": 0.906, "15 eV": 2.12, "20 eV": 4.21, "30 eV": 7.08, "50 eV": 9.24, "70 eV": 9.56, "100 eV": 9.13, "200 eV": 7.07, "500 eV": 4.07, "1000 eV": 2.45}, "its_peak": {"eV": 68, "Å²": 9.56}, "BEB_rate_coefficient_for_Maxwellian_electrons_m³_per_s": {"kT = 2 eV": {"value": 5.4e-16, "with_the_methods'_highest_and_lowest_ionisation_energies": [5.4e-16, 5.8e-16]}, "kT = 3 eV": {"value": 3.2e-15, "with_the_methods'_highest_and_lowest_ionisation_energies": [3.2e-15, 3.3e-15]}, "kT = 5 eV": {"value": 1.7e-14, "with_the_methods'_highest_and_lowest_ionisation_energies": [1.7e-14, 1.7e-14]}, "kT = 10 eV": {"value": 7.5e-14, "with_the_methods'_highest_and_lowest_ionisation_energies": [7.5e-14, 7.6e-14]}}, "on_G₀W₀'s_levels": {"G₀W₀_levels_[binding_eV,kinetic_eV,electrons,make-up]": [[7.7, 24.7, 1, "35% Sn 5p, 35% N 2p"], [9.3, 39.4, 1, "91% N 2p"], [10.0, 41.5, 1, "92% N 2p"], [10.1, 32.5, 1, "72% N 2p"], [10.9, 31.0, 1, "63% N 2p, 23% Sn 5p"], [11.7, 23.9, 1, "40% H 1s, 29% N 2p"], [12.2, 25.1, 1, "39% H 1s, 32% N 2p"], [12.7, 38.9, 2, "74% N 2p"], [16.0, 35.2, 3, "64% N 2p, 32% H 1s"], [16.1, 20.9, 1, "44% N 2p, 36% Sn 5s"], [16.2, 34.7, 1, "64% N 2p, 32% H 1s"], [16.4, 19.1, 1, "42% Sn 5s, 39% N 2p"], [25.9, 49.3, 3, "62% N 2s, 29% H 1s"], [26.3, 47.9, 1, "61% N 2s, 28% H 1s"], [391.4, 601.5, 4, "100% N 1s", "DFT's"]], "BEB_cross_section_Å²": {"8 eV": 0.0416, "10 eV": 0.383, "12 eV": 1.1, "15 eV": 2.55, "20 eV": 4.96, "30 eV": 8.08, "50 eV": 10.3, "70 eV": 10.6, "100 eV": 10.1, "200 eV": 7.75, "500 eV": 4.44, "1000 eV": 2.66}, "its_peak": {"eV": 66, "Å²": 10.6}, "BEB_rate_coefficient_for_Maxwellian_electrons_m³_per_s": {"kT = 2 eV": 5.9e-16, "kT = 3 eV": 3.7e-15, "kT = 5 eV": 1.9e-14, "kT = 10 eV": 8.6e-14}, "agreement": "Its first level, at 7.70 eV, is 2% above ωB97M-V's vertical ionisation energy. Its peak is 11% above that on Hartree–Fock's levels, and its rate at kT = 3 eV is 16% above theirs."}, "in_ωB97M-V": {"dipole_moment_D": 1.95, "mean_polarisability_Å³": 9.98}, "atoms_in_ωB97X-D3(BJ)_Å": "Sn 0.000 0.000 0.000; H -1.583 0.326 -0.623; N 0.823 1.834 0.303; H 1.685 1.851 0.832; H 0.198 2.524 0.698; N 1.136 -0.710 -1.536; H 1.176 -1.717 -1.625; H 2.085 -0.355 -1.528", "run_times": ["ωB97X-D3(BJ) relaxations of a neutral species, with its vibrations, and its single points in four functionals and with spin–orbit coupling, and its ions at that structure, its Hartree–Fock orbitals and its dipole in small fields, in PySCF (8 atoms): 534 s on 4 vCPUs (AMD EPYC).", "ωB97X-D3(BJ) single points of a neutral and its cation, with the neutral's Hartree–Fock orbitals and G0W0 levels, in PySCF (8 atoms): 45 s on 4 vCPUs (Intel Xeon)."]}